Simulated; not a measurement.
{"formula": "BaSrAgIn", "space_group": "Amm2", "property": "Bader charges", "method": {"name": "r²SCAN, with Bader's analysis of the density", "program": "our DFT code", "known_error": "In our tests on over 100 crystals, our DFT code's and VASP's mean charges of an element differed by 0.01 e in the median, and by about 0.3 e at most, in perchlorates, where our DFT code's match a calculation with all the electrons."}, "notes": ["A Bader charge is not an oxidation state: in a salt it's usually smaller, and in an alloy it also counts how the atoms share the space.", "Our own script averages the atoms' charges, and gives any maximum of the density on a bond between two like atoms of a non-metal or metalloid to those atoms.", "Electrons between the atoms, as in an electride, count as an atom's unless the density has a maximum there."], "values": {"mean_charges_e": {"Ba": 1.12, "Sr": 1.27, "Ag": -1.19, "In": -1.21}, "mean_basin_volumes_Å3": {"Ba": 34.2, "Sr": 25.4, "Ag": 41.2, "In": 46.7}}, "structure": {"cell": {"a": 5.009, "b": 4.629, "c": 12.721}, "sites": [["Ba", "2a", 0, 0, 0], ["Sr", "2b", 0.5, 0, 0.283], ["Ag", "2b", 0.5, 0, 0.5937], ["In", "2a", 0, 0, 0.713]], "relaxed_in": "r²SCAN", "starting_structure": "a calculated one from the Alexandria database"}, "ground_state": {"method": "r²SCAN", "program": "our DFT code", "energy_above_hull_meV_per_atom": 75, "magnetic_order": "none"}, "run_times": {"this_property": ["Our DFT code, r²SCAN single point with Bader charges (4 atoms, 1,536 k-points): 55 s on 4 vCPUs (AMD EPYC)."]}}